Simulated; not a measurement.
{"title": "F• breaking the Ge–Ge back bond of (*Ge)(*GeH)₂GeF, on Ge(110), with one H on each top Ge atom", "sort": "a radical's attack on a back bond", "process": "chemical etching, by neutral molecules or atoms in a vacuum, with no ions, light or solvent", "equation": "(*Ge)(*GeH)₂GeF + F(g) → (*GeH)₂GeF₂ + *Ge•", "notation": "A star marks an atom that is bound to the rest of the solid, a dot a dangling bond, and (g) one molecule or atom in the gas.", "surface": "Ge(110), with one H on each top Ge atom. On the reacting Ge atom, F took the place of H.", "molecules": ["F, fluorine atom"], "series": [{"series": "A radical breaks one of a surface atom's bonds (the etchant: F; the surface: Ge(110), with one H on each top Ge atom; the site: 1; the atom's end groups: F; the atom's bonds to the solid: 3; the atom that the radical attacks: the reacting one; the kind of bond: one to the solid)", "what_changes": "the bond", "here": "to *Ge (a back bond)"}, {"series": "A radical breaks one of a surface atom's bonds (the etchant: F; the atom's end groups: F; the atom's bonds to the solid: 3; the atom that the radical attacks: the reacting one; the kind of bond: one to the solid)", "what_changes": "the surface and its site, and where an atom has unlike bonds the one that breaks", "here": "Ge(110), with one H on each top Ge atom; site 1; (*Ge)(*GeH)₂GeF; bond to *Ge (a back bond)"}, {"series": "A radical breaks one of a surface atom's bonds (the etchant: F; the surface: Ge(110), with one H on each top Ge atom; the site: 1; the atom's end groups at first: F; the atom that the radical attacks: the reacting one; the kind of bond: one to the solid; the earlier steps' gas: HF)", "what_changes": "the number of earlier steps on that atom, and where an atom has unlike bonds the one that breaks", "here": "0, (*Ge)(*GeH)₂GeF, bond to *Ge (a back bond)"}, {"series": "A radical breaks one of a surface atom's bonds (the etchant: X; the surface: Ge(110), with one H on each top Ge atom; the site: 1; the bond: to *Ge (a back bond); the atom's end groups: X; the atom's bonds to the solid: 3; the atom that the radical attacks: the reacting one)", "what_changes": "the halogen X", "here": "F"}], "method": {"slab": "The slab was cut from the bulk crystal, with 5 atomic layers and an H-capped back. The lowest layer and its H are held. For this record DFT relaxed all but the 24 held atoms of the slab's 84 (Ge₆₀H₂₃F), in a periodic cell of 12.00 by 11.31 Å at 90° (1.36 nm²) that is 25 Å high.", "dft": "Plane-wave PAW DFT, with a cutoff of 570 eV (around which the plane waves fade out), a 2×2 mesh of k-points shifted from Γ by 0.5 and 0.5 of a step, Gaussian smearing of 0.01 eV and a dipole correction. Each gas is one molecule in a box, at the same cutoff. Structures were converged on r²SCAN+rVV10's own forces, to 0.03 eV/Å unless a doubt says otherwise, by our optimiser, in which a learned potential only chooses the next point. Each energy is then a single point with a search for lower electronic states, magnetic ones included. The values in HSE06-D3(BJ), rev-vdW-DF2 and RPBE are such single points on r²SCAN+rVV10's structures, and not those methods' own minima or saddles. RPBE has no dispersion term, so can put a state that dispersion binds, as it does a large adsorbed molecule, far too high.", "search": "Paths were searched with the potential PET-MAD (PET-MAD-S 1.6, learned from r²SCAN without spin), with D3(BJ) added. From 1 choice of reacting atoms it relaxed 95 poses with the bonds half made, tried to climb from 2 of them to saddles, and drove the bonds from 10 other starts, and found 10 paths, repeats included. The lowest paths, if any, were then tried in DFT. A lower path, or another reaction altogether, may exist. Any barrier between the gas and the path's start wasn't searched for in DFT. Beside those counts, a second search from 21 new starts, with another learned potential, offered DFT two further paths. Paths that begin after some other reaction were refused. The lowest product was also sought by a second search, from new starts. Products with no other broken bond were also sought from every side of the bond. DFT's best path from those searches began with the radical already bound, with its top at -2.73 eV from the reactants apart in r²SCAN+rVV10. In a further try DFT led the etchant to the bond along 5 open lines, which PET-MAD had helped to choose. On a line, one of the etchant's atoms was held near points 0.2 Å apart while the rest relaxed roughly, and was then let go. Saddles were sought freely from the humps of any line that ended as asked. Of 5 starts, 2 gave the step's new bonds with no other change, and 3 took the etchant to another atom or bond. The path that is given came from that try.", "clusters": "A value “on a cluster” is the slab's in HSE06-D3(BJ), plus the named method's less HSE06-D3(BJ)'s on H15F2Ge7, which is cut from each structure around the reacting atoms, with H on its 13 cut bonds. A gas is its own cluster. Those runs are the DFT code's, all-electron and scalar-relativistic, with the functionals in x2c-TZVPPall with added diffuse functions, and with no counterpoise correction. Whatever the cluster leaves out, such as most of a molecule's binding by dispersion, stays the hybrid's. As a test of the cut, the change from r²SCAN+rVV10 to HSE06-D3(BJ) in the reaction energy differs by 0.02 eV between cluster and slab, or 1% of that value.", "zero_point_terms": "They are harmonic, from the vibrations of 11 atoms at and around the reacting bonds, with all the others held.", "warnings": "The optimiser's points go through the program's interface for dynamics, which can warn of a trajectory's energy whenever the search jumps to an unrelated structure. A real change of electronic state at a given structure shows against its single point, and is then listed as a doubt."}, "known_errors": ["For five abstractions of H from silanes and germane by H or Br atoms in the gas, whose measured activation energies are 0.03 to 0.22 eV, r²SCAN+rVV10 and HSE06-D3(BJ) gave no barrier, and CCSD(T) on r²SCAN+rVV10's paths was 67% too low, so all missed our mark. The highest step of one atom's removal didn't predict the measured activation energies of eight whole etches of Si and SiO₂, and missed our mark. Three of those, all by halogens or their atoms, had a stage for which no path to a stable product was found, and the other five were off by 0.8 eV on average (about 80%).", "In a random 44 steps with a whole barrier, a harder search from another seed moved that by a mean 0.04 eV (3%), and lowered no highest saddle by over 0.05 eV, but in two it found only a barrier 0.3 or 0.5 eV (5 or 48%) higher. Of eight with a partial or stray path, it lowered one by 1.05 eV (75% of those barriers' mean). Of 11 with no barrier, it gave a saddle in one. ", "Energies are electronic ones, extrapolated to no smearing, with no zero-point, thermal or entropy terms and no spin–orbit coupling. They hold for this slab and coverage, and the slab's size wasn't varied for this case."], "doubts": ["Semilocal DFT spreads an unpaired electron too widely, which usually lowers a radical's barriers, and can remove them."], "reacting_bonds": {"mechanism_searched": "The radical binds to the reacting Ge atom, and the bond parts. An attack on the bond's other atom is another step.", "site_and_mechanism": "directly", "bonds_to_form": ["Ge49–F85"], "bonds_to_break": ["Ge49–Ge45"]}, "outcome": "No barrier was found along this path. DFT followed it to the reacted state. It starts 0.62 eV below the reactants apart, with the gas's nearest atom 3.3 Å from one of the surface's. The etchant was led in along one line, and was let go 2.2 Å from the atom at which it was aimed. From any point to a later one the energy rose by no more than 0.01 eV. A free etchant may well be drawn to another atom first.", "values": [{"quantity": "barrier from the path's start to its end", "definition": "No saddle was found, in r²SCAN+rVV10. The other methods didn't test that.", "eV": {"r²SCAN+rVV10": 0.0}}, {"quantity": "reaction energy", "definition": "The energy of the path's end less that of the reactants apart. It's negative where the step releases energy. The product is the minimum in which this path ends, and may not be the lowest.", "eV": {"r²SCAN+rVV10": -3.06, "HSE06-D3(BJ)": -2.83, "rev-vdW-DF2": -3.29, "RPBE": -2.95, "ωB97M-V on a cluster": -2.97}, "agreement": "The slab's 3 methods with dispersion agree on the sign, and span 0.46 eV, or 15% of r²SCAN+rVV10's value. RPBE, without dispersion, has the same sign as r²SCAN+rVV10.", "zero_point_term_to_add_eV": {"r²SCAN+rVV10": 0.05}}], "notes": ["A separate search over sites and conformers found no product of this equation alone that lies more than 0.05 eV below this path's."], "states": {"about": "All of these are r²SCAN+rVV10's, unless a key names another method. An atom's number is its place in the cell, and a bonded neighbour is any atom within about 1.3 times the sum of the covalent radii, which at a saddle can be a mere contact. Energies count from the surface before the step, with any arriving gas far away. Stiff vibrations are the harmonic ones above 1300 cm⁻¹, of the atoms around the reacting bonds alone. Bader's charges are left out where their basins were doubtful, and on a slab with covalent bonds between like atoms, where their signs can mislead. Löwdin's are on another scale, and are too positive by the electrons that their orbitals miss, as their mean shows. Atoms' moments are Hirshfeld's. A slab's gap and edges are those of the whole thin slab at its k-points, surface states and underside included, so they aren't the material's own. Those points omit Γ, so they can overstate even the slab's gap, and serve only to compare states. The dipole is the whole cell's, and is positive where its positive end is on top.", "in_order": [{"state": "the surface before the step", "is": "a minimum", "lengths_Å": {"Ge49–Ge45": 2.44}, "stiff_vibrations_per_cm": [2049, 2052], "bonded_neighbours_Å": {"Ge45": "Ge49 2.44, Ge28 2.44, Ge37 2.45, Ge39 2.45", "Ge49": "F84 1.77, Ge57 2.43, Ge45 2.44, Ge55 2.44"}, "loewdin_charges_e": {"Ge45": -0.01, "Ge49": 0.58, "mean of all atoms": 0.03}, "gap_eV": {"r²SCAN+rVV10": 2.13, "HSE06-D3(BJ)": 2.49}, "band_edges_from_the_vacuum_eV": {"r²SCAN+rVV10": {"highest_filled": -5.18, "lowest_empty": -3.05}, "HSE06-D3(BJ)": {"highest_filled": -5.35, "lowest_empty": -2.86}}, "dipole_e_Å": -0.15}, {"state": "the arriving gas", "is": "an atom of F", "bonded_neighbours_Å": {"F85": "none"}, "loewdin_charges_e": {"F85": 0.0, "mean of all atoms": 0.0}, "moments_muB": {"molecule": 1.0, "F85": 1.0}}, {"state": "the path's start", "is": "no minimum, but the outer end of the line along which the etchant was led", "energy_eV": -0.62, "lengths_Å": {"Ge49–F85": 3.88, "Ge49–Ge45": 2.43}}, {"state": "the path's end", "is": "a minimum", "energy_eV": -3.06, "lengths_Å": {"Ge49–F85": 1.75, "Ge49–Ge45": 3.5}, "stiff_vibrations_per_cm": [2044, 2044], "bonded_neighbours_Å": {"Ge45": "Ge28 2.43, Ge37 2.44, Ge39 2.44", "Ge49": "F85 1.75, F84 1.76, Ge55 2.44, Ge57 2.44", "F85": "Ge49 1.75"}, "loewdin_charges_e": {"Ge45": 0.02, "Ge49": 1.05, "F85": -0.49, "mean of all atoms": 0.03}, "moments_muB": {"cell": 1.0, "Ge45": 0.46}, "gap_eV": {"r²SCAN+rVV10": 0.83, "HSE06-D3(BJ)": 1.17}, "dipole_e_Å": -0.38}]}, "structures": {"about": "Positions in Å of the reacting groups and the atoms that hold them, with the vacuum along +z. The minima and saddles are r²SCAN+rVV10's. The slab is periodic in its plane, so two bonded atoms may be printed a cell apart.", "the path's start": "Ge28 6.00 1.42 11.19; Ge37 4.00 -1.42 13.23; Ge39 8.00 -1.42 13.23; Ge45 6.00 -0.01 13.16; Ge49 5.99 1.46 15.09; Ge55 3.98 2.82 15.25; Ge57 8.01 2.81 15.25; F84 6.00 0.25 16.38; F85 5.96 2.44 18.85", "the path's end": "Ge28 6.00 1.41 11.21; Ge37 4.01 -1.41 13.24; Ge39 7.99 -1.41 13.24; Ge45 6.00 0.00 13.19; Ge49 6.00 2.03 16.05; Ge55 3.86 2.92 15.27; Ge57 8.14 2.92 15.27; F84 6.00 0.27 16.16; F85 6.00 2.40 17.75"}, "run_times": ["r²SCAN+rVV10 relaxation, with the learned potential PET-MAD choosing the steps, 6 runs (84 to 85 atoms): 69 to 1,979 s each on 16 vCPUs (AMD EPYC, Intel Xeon).", "r²SCAN+rVV10 single point, with a search for lower electronic states, 11 runs (84 to 85 atoms): 136 to 2,450 s each on 16 vCPUs (AMD EPYC, AMD EPYC 9755, Intel Xeon, Intel Xeon 6975P-C).", "search for the step's paths with the learned potential PET-MAD and D3(BJ) (85 atoms): 527 s on 16 vCPUs (Intel Xeon).", "starts for a second search with the learned potential PET-MAD and D3(BJ) (85 atoms): 82 s on 8 vCPUs (AMD EPYC).", "searches for saddles and their ends with a learned potential, and not DFT (85 atoms): 10 s on one shared H100.", "single points on a second search's paths with the learned potential PET-MAD and D3(BJ) (85 atoms): 88 s on 4 vCPUs (Intel Xeon).", "r²SCAN+rVV10 relaxation of a molecule in the DFT code, with the learned potential PET-MAD choosing the steps (1 atoms): 19 s on 8 vCPUs (AMD EPYC).", "r²SCAN+rVV10 single point of a molecule in the DFT code, with a search for lower electronic states (1 atoms): 22 s on 8 vCPUs (AMD EPYC).", "r²SCAN+rVV10 search for saddles and their ends in the DFT code, with the learned potential PET-MAD choosing the steps (85 atoms): 5,298 s on 16 vCPUs (Intel Xeon).", "search for the lowest product with the learned potential PET-MAD and D3(BJ) (85 atoms): 173 s on 16 vCPUs (AMD EPYC).", "first guesses at the step's saddles with the learned potential PET-MAD and D3(BJ) (85 atoms): 100 s on 16 vCPUs (AMD EPYC).", "relaxations with a learned potential, and not DFT (85 atoms): 11 s on one shared H100.", "checks of the proposed structures with the learned potential PET-MAD and D3(BJ) (85 atoms): 25 s on 8 vCPUs (AMD EPYC).", "rev-vdW-DF2 single point of a molecule in the DFT code, with a search for lower electronic states (1 atoms): 17 s on 8 vCPUs (AMD EPYC).", "RPBE single point of a molecule in the DFT code, with a search for lower electronic states (1 atoms): 8 s on 8 vCPUs (AMD EPYC).", "HSE06-D3(BJ) single point of a molecule in the DFT code, with a search for lower electronic states (1 atoms): 10 s on 8 vCPUs (AMD EPYC).", "rev-vdW-DF2 single point, with a search for lower electronic states, 2 runs (84 to 85 atoms): 96 to 286 s each on 16 vCPUs (AMD EPYC, Intel Xeon).", "RPBE single point, with a search for lower electronic states, 2 runs (84 to 85 atoms): 109 to 158 s each on 16 vCPUs (AMD EPYC, Intel Xeon).", "HSE06-D3(BJ) single point, with a search for lower electronic states, 2 runs (84 to 85 atoms): 24 to 27 s each on one H100.", "rev-vdW-DF2 single points on 3 structures in the DFT code, with a search for lower electronic states (85 atoms): 673 s on 16 vCPUs (Intel Xeon 6975P-C).", "RPBE single points on 3 structures in the DFT code, with a search for lower electronic states (85 atoms): 557 s on 16 vCPUs (Intel Xeon 6975P-C).", "HSE06-D3(BJ) single points on 3 structures in the DFT code, with a search for lower electronic states (85 atoms): 104 s on one H100.", "r²SCAN+rVV10 force constants by finite differences in the DFT code, 5 runs (84 to 85 atoms): 1,024 to 7,536 s each on 16 vCPUs (AMD EPYC, Intel Xeon, Intel Xeon 6975P-C).", "r²SCAN+rVV10 force constants by finite differences in the DFT code (1 atoms): 24 s on 8 vCPUs (AMD EPYC).", "search for open lines to the bond with the learned potential PET-MAD and D3(BJ) (85 atoms): 522 s on 16 vCPUs (AMD EPYC).", "r²SCAN+rVV10 search for a direct attack in the DFT code, with the learned potential PET-MAD choosing the steps, 5 runs (85 atoms): 1,776 to 3,759 s each on 16 vCPUs (AMD EPYC, Intel Xeon).", "search for an intact product with the learned potential PET-MAD and D3(BJ) (85 atoms): 293 s on 16 vCPUs (AMD EPYC).", "single points of a molecule or a capped cluster in HSE06-D3(BJ), ωB97M-V, r²SCAN+rVV10, in a triple-zeta basis, in the DFT code, 3 runs (1 to 24 atoms): 3 to 75 s each on 8 vCPUs (AMD EPYC, AMD EPYC 9755)."]}